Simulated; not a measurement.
{"formula": "CdZnSe2", "space_group": "Cm", "property": "point defect", "of": {"defect": "Al on Zn's site", "site": ["Zn", "2a", 0.4926, 0, 0.484]}, "method": {"name": "HSE06 supercell at one k-point, with the atoms held where r²SCAN+rVV10 left them after a search in PBEsol, and corrected for its size", "program": "VASP 6.6.1, with our DFT code for the band gap and the permittivities, and pydefect 0.10.1 for the correction", "known_error": "Twenty donors' levels were 0.13 eV from measured ones on average, but the eight deeper than 0.1 eV were 0.3 off and the worst 1.2."}, "notes": ["Only the nearest neighbours are listed, so longer bonds may be left out.", "A shallow level's depth isn't the hybrid's own, since the model takes its mass and permittivity from the study in r²SCAN.", "The remaining notes are on the crystal's structure and ground state.", "The gap in r²SCAN+rVV10 is typically 20 to 30% too narrow, by our tests."], "caution": "Some of these results are doubtful; see the notes after them.", "values": {"host_band_gap_eV": 1.85, "stable_charges": [1, 0], "transition_levels": [{"charges": "+1/0", "above_valence_band_eV": 1.83, "below_conduction_band_eV": 0.02, "kind": "shallow donor"}]}, "structure": {"cell": {"a": 13.726, "b": 4.123, "c": 7.23, "beta": 99.62}, "sites": [["Cd", "2a", 0, 0, 0], ["Cd", "2a", 0.2438, 0, 0.7335], ["Zn", "2a", 0.4926, 0, 0.484], ["Zn", "2a", 0.7485, 0, 0.2447], ["Se", "2a", 0.1949, 0, 0.0709], ["Se", "2a", 0.4381, 0, 0.7878], ["Se", "2a", 0.6731, 0, 0.5285], ["Se", "2a", 0.9295, 0, 0.3179]], "relaxed_in": "r²SCAN+rVV10", "starting_structure": "a calculated one from the Alexandria database"}, "ground_state": {"method": "r²SCAN+rVV10", "program": "our DFT code", "energy_above_hull_meV_per_atom": 10, "magnetic_order": "none"}, "notes_on_the_results": {"notes": ["Charges from +1 to −1 were calculated, in a supercell of 48 atoms whose images lie 11.0 Å apart. There, at one mean-value k-point, away from Γ, VASP relaxed ten defect structures with PBEsol, and then, with r²SCAN+rVV10, the best at each charge that the defect held. A relaxation stops, often at its first step in the second functional, once it is predicted to gain under 4 meV more in the first or 8 meV in the second, and that gain is counted. One that runs out of steps may have up to 50 meV left. The size correction (after Kumagai and Oba) uses a static permittivity of 9.7 to 9.8 by axis. Of two sites it is on the one that is lowest at a charge of +1, by 0.00 eV in PBEsol. Its other charges were started only there, and on another site its levels may differ.", "VASP then ran HSE06 on two of the defect's structures and on the perfect cell, with the atoms held. Those are the states that were stable in r²SCAN or might become so, and the hybrid hasn't tested any other charge. The valence-band top is the perfect cell's highest level, moved by r²SCAN's step from its k-point to the true top, and the gap of 1.8 eV is HSE06's by our DFT code.", "As the Fermi level rises through the gap, the defect's charge goes from +1 to 0. (+1/0) is shallow: no deeper state of its electron was found, and a hydrogen-like model with a calculated band mass of 0.12 free-electron masses binds it by roughly 0.017 eV. No negative state was found to be stable in the gap.", "Counting from the valence-band top, the study from r²SCAN+rVV10's energies, in the same gap, has (+1/0) shallow, about 0.017 eV from the conduction-band bottom by a hydrogen-like model.", "At a charge of +1, it has 4 Se at 2.40 to 2.45 Å, where Zn had 4 Se at 2.44 to 2.47 Å.", "In HSE06 some of the charge is in a band at a charge of 0, so that state is left out.", "At a charge of −1 the extra electrons spread widely from each of the search's usual starting structures that settled in PBEsol, whose conduction band lies too low. So four distorted starting structures were relaxed again at a k-point where that band lies 0.68 eV higher. The lowest structure that kept those electrons localised was relaxed in r²SCAN+rVV10 at the usual k-point, and kept them there too.", "These further numbers aren't settled. A state at a charge of 0 isn't counted, since some of the charge is in a band. If it is counted, then by HSE06's own states, at +1 and 0, (+1/0) lies 0.69 eV inside the conduction band. The energy of so spread an electron depends on the cell. At its one k-point, the perfect crystal's lowest empty level lies 1.04 eV above the conduction-band bottom, and the electron gains up to 0.11 eV by exchange with itself.", "The remaining notes are on the crystal's structure and ground state.", "Another structure of this formula, one built by analogy in space group I-42d, lies 5 meV per atom below the crystal."]}, "run_times": {"this_property": ["Our DFT code, r²SCAN single point, 2 runs (8 atoms): 9 s (48 k-points) and 24 s (200 k-points) on 4 vCPUs (AMD EPYC).", "Our DFT code, r²SCAN single point with band energies, 3 runs (8 atoms): from 8 s (48 k-points, bands at 5 k-points) to 26 s (48 k-points, bands at 108 k-points) on 4 vCPUs (AMD EPYC), summing to 51 s.", "Our DFT code, HSE06 single point (8 atoms, 80 k-points): 1.8 min on 16 vCPUs (AMD EPYC).", "Our DFT code, r²SCAN DFPT Γ-point phonons, permittivity and Born charges with their ground state (8 atoms, 128 k-points, 363-point k-mesh for the density and further k-points of its own for the field's response): 2.2 min on 16 vCPUs (AMD EPYC).", "pydefect, finite-size charge corrections, 11 runs: 2 to 3 s each on 4 vCPUs, summing to 24 s.", "Its runs, timed or not, include those on the perfect crystal, and the semilocal search for the defect's structures."]}}